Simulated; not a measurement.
{"formula": "Se2F", "space_group": "P1", "property": "lattice thermal conductivity", "of": {"temperature_K": 600}, "method": {"name": "the phonons' Boltzmann equation with three-phonon, four-phonon and isotope scattering, and wave-like tunnelling between branches, on forces from r²SCAN+rVV10", "program": "The DFT code, phono3py 4.13 and FourPhonon 1.3, with our own scripts for the force constants", "known_error": "In our tests near 300 K, some in PBEsol, crystals that were too anharmonic for this method or had imaginary modes came out at 0.3 to 4 times the measured value."}, "notes": ["An element's sites are numbered in the order in which the structure lists them.", "Wavevectors q are in the reciprocal axes of the conventional cell.", "The remaining notes are on the crystal's structure and ground state.", "The gap in r²SCAN+rVV10 is typically 20 to 30% too narrow, by our tests."], "caution": "Some of these results are doubtful; see the notes after them.", "structure": {"cell": {"a": 4.724, "b": 5.588, "c": 6.202, "alpha": 113.95, "beta": 93.83, "gamma": 113.12}, "sites": [["Se", "1a", 0, 0, 0], ["Se", "1a", 0.1832, 0.7511, 0.6529], ["Se", "1a", 0.4754, 0.425, 0.17], ["Se", "1a", 0.7192, 0.2898, 0.4247], ["F", "1a", 0.2853, 0.5592, 0.8175], ["F", "1a", 1.0333, 0.8986, 0.4697]], "relaxed_in": "r²SCAN+rVV10", "starting_structure": "a calculated one from the Alexandria database"}, "values": {"conductivity_W_per_m_K": null}, "ground_state": {"method": "r²SCAN+rVV10", "program": "dft", "energy_above_hull_meV_per_atom": 96, "magnetic_order": "none"}, "notes_on_the_results": {"notes": ["The conductivity isn't settled, since at 600 K the calculated widths of its phonons are on average 13.5% of their frequencies, and we trust this perturbation theory only up to 8%. Without four-phonon scattering, whose calculated rates are unsure once they are so high, the mean width would be 7.1%. The fitted force constants give no imaginary phonon.", "Much of the heat would pass by tunnelling between modes, which this method overestimates in a crystal of weakly bound layers, chains or molecules. The solution itself came to 0.40 W/(m K), as a mean over directions. That and the figures below may be far off, and count as no values. In our tests, crystals that were too anharmonic mostly came out at 0.4 to 0.9 times their measured conductivities, but CuI at 4 times. The force constants were fitted to the forces in 296 randomly displaced supercells, with Born charges found by perturbation theory with r²SCAN.", "By direction, the solution came to 0.34 W/(m K) along a, 0.35 along b and 0.46 along c, and its principal values are 0.25, 0.36 and 0.59. The lowest lies 38° from the normal to b and c. The lowest isn't settled, since much of it is tunnelling between modes, which this method overestimates across weakly bound layers or chains. The middle principal value, 0.36, may be too high, since 54% of it is tunnelling between modes, which this method overestimates across weakly bound chains or molecules.", "The heat capacity is 1.83 MJ/(m³ K). In displacements as large as classical thermal motion's, the cubic forces are 26% of the harmonic ones. The strongest bonds set that figure, which says little of a loosely held atom. Over all the modes, most of which carry little heat, the phonons' widths are on average 13.5% of their frequencies, and would be 7.1% without four-phonon scattering. Four-phonon collisions make 37% of the scattering of those that carry the heat.", "Half of the heat is carried by phonons below 30 cm⁻¹, and nine tenths below 120, in a spectrum that reaches 484 and whose widest gap runs from 299 to 407. Half is carried by free paths of over 2.0 nm, in modes that hold 1.4% of the heat capacity. Half is carried by phonons that are faster than 1.7 km/s, and half by those that live longer than 1.1 ps. These medians follow whichever modes still carry the heat, so more scattering can raise them.", "By frequency, in steps of 50 cm⁻¹ from zero, the shares of the heat are 76, 13, 2, 2, 1, 1, 0, 0 and 3%, with 3% above 450. By branch, counted from the lowest at each wavevector, the first 6 carry 29, 25, 25, 3, 2 and 3%, and the other 12 together 13%.", "These are the 8 modes with the largest shares of the heat on this mesh of 2,145 wavevectors, each with its number of equivalent wavevectors, its frequency, speed and lifetime, and their joint share: branch 3 at q = (0, 0, 1/11), ×2, 18 cm⁻¹, 3.5 km/s, 7.1 ps, 2.3%; branch 3 at q = (1/15, 0, 0), ×2, 17 cm⁻¹, 3.2 km/s, 6.9 ps, 1.9%; branch 3 at q = (0, 1/13, 0), ×2, 16 cm⁻¹, 3.2 km/s, 5.5 ps, 1.4%; branch 1 at q = (1/15, 0, −1/11), ×2, 7 cm⁻¹, 2.6 km/s, 8.0 ps, 1.3%; branch 2 at q = (1/15, 0, 0), ×2, 8 cm⁻¹, 1.9 km/s, 13 ps, 1.2%; branch 2 at q = (1/15, −1/13, 0), ×2, 12 cm⁻¹, 3.0 km/s, 4.1 ps, 1.0%; branch 1 at q = (0, 1/13, −1/11), ×2, 5 cm⁻¹, 1.5 km/s, 16 ps, 1.0%; branch 2 at q = (0, 1/13, −1/11), ×2, 9 cm⁻¹, 1.6 km/s, 12 ps, 0.8%. The modes nearest Γ also stand for the longer waves that the mesh misses, so their shares, and those of the lowest frequencies, depend on the mesh. The four-phonon rates are sampled at random, so the lifetime and share of a mode that is scattered mostly that way can be far off.", "It would be 40% higher without four-phonon scattering, the same with one isotope of each element, and the same by relaxation times. Tunnelling between modes gives 50% of it, or 0.20 W/(m K), which is left out of the shares of the heat above. Our own correction for the longest sound waves, which phono3py's mesh samples poorly, gives 5% of the conductivity. In grains of 100 nm, whose walls scatter every phonon, it is 0.39 W/(m K), or 98% as much. That includes 0.20 W/(m K) of tunnelling, which was calculated again with the walls' scattering added to the modes' widths. Of the heat in those grains, tunnelling aside, half is carried below 31 cm⁻¹ and nine tenths below 124, and the lowest three branches carry 78%. Tunnelling isn't calculated again for the mean values without four-phonon scattering and with one isotope of each element, but is held at 0.20 W/(m K).", "By the fitted force constants, the lowest optical mode at Γ is 53 cm⁻¹, with 79% of its kinetic energy on Se (39% on Se4 and 19% on Se1) and 21% on F (14% on F2); and the lowest mode of the waves that double the cell, at q = (0, 1/2, 1/2), is 16 cm⁻¹, with 91% of its kinetic energy on Se (32% on Se4 and 21% on Se3). Under 40 cm⁻¹ the fit can be off by tens of cm⁻¹, and can hide a weak instability. A mode can be low because its atoms are heavy, so these shares needn't show which atom is held most loosely.", "At 600 K its phonons are strongly damped. Heat then also shifts their frequencies, which is left out, and can change the value by a third or more.", "A separate calculation of its harmonic spectrum, by frozen waves, found no imaginary mode at its own wavevectors.", "The remaining notes are on the crystal's structure and ground state.", "The crystal's relaxation moved far from the starting structure."]}, "run_times": {"this_property": ["Drawing of randomly displaced supercells: 1 s on 4 vCPUs (Intel Xeon).", "r²SCAN+rVV10 single point, 94 runs: from 7 s to 36 s (both of those: 30 atoms, 12 k-points) on 16 vCPUs, summing to 19 min.", "r²SCAN+rVV10 single point, 206 runs: from 12 s (18 atoms, 12 k-points) to 30 s (24 atoms, 12 k-points) on 4 vCPUs (AMD EPYC), summing to 69 min.", "r²SCAN DFPT permittivity and Born charges with their ground state (6 atoms, 210 k-points, further k-points of its own for the field's response): 83 s on 16 vCPUs (Intel Xeon).", "phono3py and FourPhonon, phonon Boltzmann transport with three-phonon scattering and randomly sampled four-phonon processes, after a fit of force constants to given forces (6 atoms, 2,145 three-phonon q-points): 13 min on 16 vCPUs (AMD EPYC).", "Together these used 13 vCPU-hours."]}}